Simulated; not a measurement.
{"material": "amorphous SiO₂/largely crystalline HfO₂ with an oxide layer of 75% P and 25% Pa", "family": "dipole layers between amorphous silica and largely crystalline hafnia", "design": {"dopant": "P", "codopant": "Pa", "share": 25}, "added_cations_1e14_per_cm2": {"P": 5.44, "Pa": 1.81}, "method": "Learned potentials made this structure. NEP89 quenched the two films, and PET-MAD relaxed them, and then, with every mass set to 25 u, melted the middle of the stack at 5000 K, held it at 3200 K for 4.5 ps, cooled it to 1400 K in 9 ps and then to 100 K, and relaxed it. r²SCAN at 500 eV (PAW, Γ point, dipole correction) then relaxed it for up to 12 steps, towards 0.12 eV/Å. Atoms tagged 0 stayed where the potentials put them, and those tagged 2 moved as one body. The undoped stacks' and crystalline oxides' values were calculated beforehand in the DFT code, with the same PAW files. A threshold shift is the vacuum step of a blank, which is the same stack with a layer of HfO₂, less this stack's. In trials with P alone, no chain of bonds joined the silica to the hafnia in 3 of 16 cells. The shift of such a cell is that of two separate faces with the oxide between them, and not of a bonded gate stack.", "check_against_measurements": "This method missed its check: for six elements, differences between mean shifts were 0.32 V off, where 0.25 was allowed and predicting no change gives 0.44. That supports a large change's direction, and not its size. The other quantities are unchecked. No measured shift was compared for P. No measured shift was compared for Pa.", "limits": "There is no silicon channel, gate metal or fixed charge, and the layer was put at the interface by hand. The potentials have no explicit long-range electrostatics. PET-MAD's energies favour large dipoles more than r²SCAN's do, so it probably exaggerates differences between layers. The slab's free faces can set its gap. The melt's height is fixed by an assumed volume for each oxide, which the added thickness mostly repeats.", "note": "This is one small glass. Its step scatters from glass to glass by 0.6 to 1.2 V, depending on the layer, so only the mean of many is a prediction. A state's shares are as the DFT code divides it among the atoms, and another division would give other shares.", "zero_of_the_shifts": "The blank only adds HfO₂ to HfO₂, which should shift nothing, yet its vacuum step lies 0.26 ± 0.05 V from that of the stack with no layer, for an unknown cause. So the zero of these shifts is unsure by about that much, and those from the blank were mostly more negative than the measured ones.", "threshold_shift_of_all_cells_V": {"mean": -0.594, "standard_error": 0.094, "cells": 126, "mean_from_the_stack_with_no_layer": -0.326}, "r2SCAN": {"vacuum_step_hafnia_less_silica_eV": -1.123, "slab_gap_eV": 3.092, "highest_filled_state_shares": {"Si": 0.0, "O": 0.95, "Hf": 0.04, "Pa": 0.02, "P": 0.0}, "lowest_empty_state_shares": {"Si": 0.0, "O": 0.08, "Hf": 0.0, "Pa": 0.92, "P": 0.0}, "threshold_shift_V": -0.709, "largest_force_left_eV_per_angstrom": 0.059, "dopants": {"P": {"effective_coordination_number": 3.95, "oxygen_bond_angstrom": 1.535, "share_of_its_oxygens_on_Si": 0.29, "share_of_its_oxygens_on_Hf": 0.54}, "Pa": {"effective_coordination_number": 6.1, "oxygen_bond_angstrom": 2.206, "share_of_its_oxygens_on_Si": 0.17, "share_of_its_oxygens_on_Hf": 0.5}}, "Si_O_Si_bridges": 42, "oxygens_on_one_Si": 12, "O_O_bonds": 0}, "structure_from_the_learned_potentials": {"cell_angstrom": [10.5, 10.5, 30.0], "elements": "Si O O O O Si O Si O O O O O O O O Si O O O O Si Si O Si Si Si Si O O O O O O O O O Si O O O Si Si O O O Si O Si Si Si Si O O Si O O O O O O O Si Si O O Si Si O Si O O Hf O O O Hf O O Hf O Hf Hf Hf O O O Hf Hf Hf O O O O O O O O O O O Hf O Hf Hf O O O Hf Hf O Hf O Hf O O O O O Hf Hf O O O O O Hf O O O O Hf Hf O Hf O O O O O O O Hf Hf O O O O O O O O O O O O Pa O P P O P O P O P O O O O P Pa", "tags": "1111100110011010000000000111011101111111110010011001101101101011000000012121111111212112121212121221222211211111112122222122211122122111222212221111111111111111111111111111", "positions_angstrom": [[2.567, 9.87, 10.956], [5.83, 3.808, 11.043], [7.41, 9.213, 14.635], [2.09, 8.315, 10.858], [5.35, 10.289, 13.682], [8.188, 0.898, 6.672], [1.486, 5.811, 5.023], [3.921, 0.714, 13.406], [10.327, 6.826, 11.29], [5.612, 6.841, 7.019], [10.018, 4.666, 8.282], [8.084, 3.201, 9.831], [9.859, 4.869, 13.042], [2.063, 1.444, 7.643], [8.882, 9.108, 10.092], [3.98, 1.221, 5.694], [5.26, 0.381, 6.265], [0.76, 6.857, 7.338], [5.217, 0.581, 7.865], [10.128, 4.132, 5.776], [8.543, 2.496, 6.998], [6.962, 6.324, 7.818], [1.515, 7.2, 5.932], [6.756, 0.891, 5.86], [4.861, 9.972, 8.974], [1.417, 6.832, 10.912], [9.245, 2.133, 10.275], [6.268, 3.838, 15.104], [9.312, 0.175, 5.698], [3.981, 10.296, 10.261], [8.0, 5.446, 11.29], [2.236, 6.014, 11.991], [3.102, 7.544, 6.146], [9.993, 9.798, 12.295], [4.418, 1.922, 12.43], [2.843, 10.345, 12.509], [6.278, 9.433, 9.568], [10.499, 3.379, 12.869], [1.509, 0.147, 9.992], [10.187, 1.6, 9.054], [6.594, 5.422, 9.131], [5.106, 3.391, 12.439], [1.259, 4.335, 5.736], [4.125, 8.691, 8.28], [1.563, 5.934, 9.56], [7.865, 5.227, 6.952], [2.407, 1.551, 6.012], [8.577, 7.126, 13.235], [9.215, 6.05, 12.177], [0.943, 5.465, 8.159], [9.067, 4.085, 7.031], [7.725, 9.158, 8.932], [6.27, 3.423, 13.546], [0.387, 9.993, 7.562], [7.425, 8.21, 13.352], [7.796, 3.864, 15.52], [1.448, 0.438, 5.317], [8.417, 0.859, 10.988], [4.147, 7.508, 15.402], [7.754, 7.709, 8.251], [10.171, 2.825, 11.381], [8.077, 10.421, 8.017], [7.137, 4.456, 10.328], [2.485, 4.918, 13.135], [0.643, 8.482, 5.379], [5.111, 9.277, 5.94], [0.287, 9.986, 5.939], [4.492, 8.036, 6.824], [2.027, 2.975, 5.279], [0.948, 0.635, 8.563], [1.867, 4.512, 7.239], [1.599, 3.566, 12.964], [8.467, 9.734, 23.439], [0.816, 9.276, 20.724], [4.586, 9.727, 24.925], [3.142, 2.927, 17.501], [4.291, 1.127, 20.702], [2.696, 7.971, 17.51], [6.291, 8.389, 18.683], [4.292, 1.474, 16.825], [0.589, 5.859, 20.833], [5.306, 8.43, 20.806], [0.632, 0.972, 24.536], [0.364, 1.039, 20.907], [7.352, 0.985, 23.156], [2.171, 0.868, 19.864], [10.371, 0.326, 15.933], [5.884, 0.98, 24.549], [4.629, 8.542, 17.452], [3.224, 6.218, 23.445], [5.994, 6.573, 20.948], [1.777, 9.72, 24.963], [6.037, 7.35, 13.704], [4.586, 6.221, 24.926], [3.938, 8.196, 19.424], [1.779, 6.217, 24.963], [8.566, 5.823, 17.215], [7.032, 6.233, 24.977], [1.781, 2.718, 24.962], [3.398, 5.822, 21.349], [4.636, 4.477, 22.961], [0.634, 7.97, 24.54], [4.632, 0.975, 22.964], [0.633, 4.47, 24.539], [10.205, 7.576, 20.908], [7.299, 4.269, 19.971], [4.589, 2.729, 24.918], [4.564, 4.438, 19.009], [1.992, 6.772, 16.124], [7.972, 7.666, 17.826], [5.247, 1.503, 18.817], [2.259, 9.434, 19.212], [10.201, 3.885, 16.532], [9.219, 4.458, 20.756], [9.879, 0.984, 22.952], [9.905, 2.404, 13.987], [9.884, 7.978, 22.956], [4.636, 7.969, 22.967], [9.836, 9.733, 24.91], [5.883, 4.48, 24.551], [8.47, 6.233, 23.444], [5.796, 2.55, 21.122], [7.354, 7.981, 23.159], [7.032, 2.731, 24.971], [7.029, 9.731, 24.968], [9.058, 8.919, 16.77], [5.453, 4.717, 20.839], [9.218, 0.622, 20.009], [2.106, 0.97, 23.148], [9.838, 6.228, 24.918], [3.259, 2.831, 21.348], [8.468, 2.734, 23.44], [3.222, 9.721, 23.446], [8.088, 1.856, 17.743], [2.037, 4.453, 20.853], [2.094, 4.58, 18.902], [9.881, 4.482, 22.955], [2.11, 7.968, 23.155], [7.354, 4.486, 23.16], [2.106, 4.469, 23.15], [0.5, 3.034, 20.91], [9.84, 2.73, 24.912], [5.885, 7.977, 24.554], [3.222, 2.721, 23.441], [5.438, 2.903, 16.079], [3.53, 1.096, 14.915], [4.018, 4.477, 12.899], [7.206, 1.127, 14.819], [0.765, 8.432, 15.684], [0.674, 9.607, 17.941], [2.148, 5.649, 14.509], [9.828, 4.487, 18.863], [6.339, 7.4, 16.294], [5.552, 5.358, 15.112], [3.636, 10.267, 17.791], [5.662, 10.178, 16.191], [7.281, 1.753, 19.793], [3.404, 5.384, 16.963], [3.345, 4.349, 18.056], [9.886, 5.057, 17.456], [8.542, 2.663, 21.418], [0.014, 9.442, 16.567], [6.099, 10.325, 20.736], [6.388, 10.377, 14.847], [8.648, 6.28, 21.434], [5.512, 6.872, 15.114], [7.489, 9.256, 12.096], [3.592, 9.752, 21.313], [9.127, 7.828, 19.339], [0.505, 6.089, 17.264], [8.814, 9.901, 11.446], [9.0, 2.13, 15.888]]}, "structure_after_r2SCAN": {"cell_angstrom": [10.5, 10.5, 30.0], "elements": "Si O O O O Si O Si O O O O O O O O Si O O O O Si Si O Si Si Si Si O O O O O O O O O Si O O O Si Si O O O Si O Si Si Si Si O O Si O O O O O O O Si Si O O Si Si O Si O O Hf O O O Hf O O Hf O Hf Hf Hf O O O Hf Hf Hf O O O O O O O O O O O Hf O Hf Hf O O O Hf Hf O Hf O Hf O O O O O Hf Hf O O O O O Hf O O O O Hf Hf O Hf O O O O O O O Hf Hf O O O O O O O O O O O O Pa O P P O P O P O P O O O O P Pa", "tags": "1111100110011010000000000111011101111111110010011001101101101011000000012121111111212112121212121221222211211111112122222122211122122111222212221111111111111111111111111111", "positions_angstrom": [[2.592, 9.911, 10.963], [5.874, 3.801, 10.994], [7.558, 9.232, 14.576], [2.128, 8.356, 10.813], [5.51, 10.363, 13.634], [8.188, 0.898, 6.672], [1.486, 5.811, 5.023], [4.033, 0.731, 13.404], [10.383, 6.841, 11.22], [5.612, 6.841, 7.019], [10.018, 4.666, 8.282], [8.126, 3.22, 9.803], [9.965, 4.879, 12.963], [2.063, 1.444, 7.643], [8.923, 9.13, 10.05], [3.98, 1.221, 5.694], [5.26, 0.381, 6.265], [0.76, 6.857, 7.338], [5.217, 0.581, 7.865], [10.128, 4.132, 5.776], [8.543, 2.496, 6.998], [6.962, 6.324, 7.818], [1.515, 7.2, 5.932], [6.756, 0.891, 5.86], [4.861, 9.972, 8.974], [1.478, 6.865, 10.875], [9.278, 2.149, 10.246], [6.479, 3.849, 15.023], [9.312, 0.175, 5.698], [3.985, 10.346, 10.239], [8.052, 5.457, 11.265], [2.321, 6.097, 11.974], [3.102, 7.544, 6.146], [10.054, 9.822, 12.243], [4.469, 1.963, 12.431], [2.941, 10.357, 12.515], [6.28, 9.426, 9.567], [10.632, 3.408, 12.778], [1.514, 0.185, 10.004], [10.186, 1.604, 9.01], [6.612, 5.434, 9.131], [5.182, 3.416, 12.409], [1.259, 4.335, 5.736], [4.125, 8.691, 8.28], [1.61, 5.931, 9.54], [7.865, 5.227, 6.952], [2.407, 1.551, 6.012], [8.7, 7.143, 13.192], [9.292, 6.058, 12.122], [0.943, 5.465, 8.159], [9.067, 4.085, 7.031], [7.728, 9.159, 8.927], [6.387, 3.442, 13.468], [0.387, 9.993, 7.562], [7.545, 8.224, 13.304], [8.022, 3.89, 15.379], [1.448, 0.438, 5.317], [8.456, 0.881, 10.966], [4.332, 7.514, 15.345], [7.754, 7.709, 8.251], [10.248, 2.837, 11.312], [8.077, 10.421, 8.017], [7.18, 4.468, 10.311], [2.599, 4.971, 13.082], [0.643, 8.482, 5.379], [5.111, 9.277, 5.94], [0.287, 9.986, 5.939], [4.492, 8.036, 6.824], [2.027, 2.975, 5.279], [0.948, 0.635, 8.563], [1.867, 4.512, 7.239], [1.728, 3.62, 12.832], [8.773, 9.754, 23.368], [1.056, 9.311, 20.665], [4.892, 9.747, 24.854], [3.381, 3.009, 17.401], [4.559, 1.158, 20.613], [2.911, 8.056, 17.45], [6.542, 8.412, 18.62], [4.522, 1.515, 16.806], [0.88, 5.901, 20.782], [5.586, 8.458, 20.7], [0.939, 0.992, 24.465], [0.617, 1.07, 20.831], [7.658, 1.005, 23.084], [2.435, 0.895, 19.81], [10.6, 0.39, 15.886], [6.19, 1.0, 24.478], [4.861, 8.561, 17.407], [3.53, 6.238, 23.374], [6.279, 6.589, 20.859], [2.084, 9.74, 24.892], [6.17, 7.359, 13.646], [4.893, 6.242, 24.855], [4.186, 8.171, 19.356], [2.085, 6.237, 24.892], [8.797, 5.867, 17.115], [7.338, 6.254, 24.906], [2.088, 2.739, 24.891], [3.705, 5.823, 21.274], [4.943, 4.497, 22.89], [0.941, 7.99, 24.469], [4.939, 0.995, 22.893], [0.94, 4.49, 24.468], [10.469, 7.595, 20.826], [7.577, 4.217, 19.872], [4.896, 2.749, 24.847], [4.797, 4.481, 18.947], [2.219, 6.845, 16.06], [8.215, 7.703, 17.75], [5.496, 1.598, 18.741], [2.513, 9.453, 19.153], [10.421, 3.945, 16.449], [9.503, 4.478, 20.686], [10.186, 1.004, 22.881], [10.105, 2.416, 13.913], [10.19, 7.999, 22.885], [4.943, 7.99, 22.896], [10.143, 9.754, 24.839], [6.189, 4.5, 24.48], [8.776, 6.253, 23.374], [6.064, 2.572, 21.049], [7.661, 8.002, 23.088], [7.339, 2.751, 24.9], [7.335, 9.751, 24.897], [9.295, 8.97, 16.706], [5.709, 4.737, 20.778], [9.471, 0.678, 19.928], [2.412, 0.99, 23.077], [10.144, 6.248, 24.847], [3.542, 2.865, 21.277], [8.774, 2.754, 23.369], [3.529, 9.741, 23.375], [8.349, 1.936, 17.644], [2.313, 4.477, 20.788], [2.324, 4.62, 18.834], [10.187, 4.502, 22.884], [2.416, 7.989, 23.084], [7.66, 4.507, 23.089], [2.412, 4.49, 23.078], [0.772, 3.072, 20.828], [10.146, 2.75, 24.841], [6.192, 7.997, 24.482], [3.528, 2.742, 23.37], [5.686, 2.889, 16.005], [3.675, 1.095, 14.923], [4.138, 4.547, 12.857], [7.449, 1.149, 14.727], [0.999, 8.504, 15.618], [0.911, 9.665, 17.886], [2.278, 5.651, 14.484], [10.081, 4.574, 18.787], [6.541, 7.417, 16.229], [5.751, 5.364, 15.07], [3.927, 10.299, 17.809], [5.878, 10.247, 16.132], [7.545, 1.831, 19.703], [3.645, 5.481, 16.93], [3.58, 4.415, 17.993], [10.124, 5.12, 17.373], [8.827, 2.684, 21.351], [0.251, 9.502, 16.513], [6.37, 10.382, 20.601], [6.576, 10.436, 14.773], [8.93, 6.294, 21.358], [5.695, 6.875, 15.07], [7.556, 9.259, 12.042], [3.882, 9.768, 21.228], [9.389, 7.812, 19.242], [0.74, 6.155, 17.194], [8.871, 9.921, 11.402], [9.235, 2.182, 15.807]]}, "run_times": ["melt and quench of 2 cells with the learned potential PET-MAD, 64 runs (172 atoms): 2,131 to 17,304 s each on 4 vCPUs (AMD EPYC, Intel Xeon).", "r²SCAN relaxation, 128 runs (172 atoms): 285 to 2,963 s each on 16 vCPUs (AMD EPYC, Intel Xeon).", "HSE06 single point, 4 runs (172 atoms): 396 to 627 s each on 16 vCPUs (AMD EPYC)."]}